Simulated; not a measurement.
{"formula": "Zn2MnAl3S8", "space_group": "R-3m", "property": "magnetic moments under pressure", "method": {"name": "r²SCAN, from cells of slightly less and more volume with the shape and atoms relaxed, at 0 K", "program": "dft", "known_error": "In our tests of r²SCAN on three strongly magnetic metals, the net moment's fall with pressure was within 12% of the measured one in two of them, but three times too small in YFe₂, and in 29 crystals whose d ln m/d ln V was 1 or more, another meta-GGA found no magnetic order in half, and typically differed by a factor of two in the rest."}, "notes": ["The remaining notes are on the crystal's structure and ground state.", "Without a U, r²SCAN can turn an insulating sulfide or selenide with moments into a metal, as r²SCAN did GaV₄S₈ in our tests, though most such metals had no gap in HSE06 either.", "r²SCAN can give a metal moments that are too large, or that the real one lacks, and can choose the wrong order."], "caution": "The crystal's structure or ground state is in some doubt; see the notes after the results.", "structure": {"cell": {"a": 7.101, "c": 17.364}, "sites": [["Zn", "6c", 0, 0, 0.3755], ["Mn", "3a", 0, 0, 0], ["Al", "9d", 0.5, 0, 0.5], ["S", "6c", 0, 0, 0.241], ["S", "18h", 0.1554, 0.8446, 0.0879]], "relaxed_in": "r²SCAN", "starting_structure": "a calculated one, made by putting other elements into a structure from the Materials Project or the Crystallography Open Database and relaxing it with the learned potential PET-OMat"}, "values": {"log_moment_slope_with_log_volume": 0.39, "hydrostatic_bulk_modulus_GPa": 91.8}, "ground_state": {"method": "r²SCAN", "program": "dft", "energy_above_hull_meV_per_atom": 13, "magnetic_order": "ferromagnetic"}, "notes_on_the_results": {"notes": ["With 2% less and more volume (steps of 0.02 in ln V), and the shape and atoms relaxed, in the same magnetic order, the pressure changes by +1.92 and −1.76 GPa, which is a bulk modulus of 91.8 GPa. Each 1% of volume changes a by 0.33% and c by 0.34%.", "The integral of the spin density's size, which is 0.32 μB per atom, changes by −0.76% when squeezed and by +0.79% when stretched, so d ln m/d ln V is 0.39. The net moment doesn't change.", "The remaining notes are on the crystal's structure and ground state.", "The Mn ions lie on a symmetry axis and, by a rough count from the net moment, may have their d level partly filled. Uniform strains that split it led to no clearly lower state, but no run started from a Jahn–Teller distortion that alternates from ion to ion. So r²SCAN could have missed a gap that needs such a distortion, or an order of the orbitals or charges.", "The ground state's Fermi level lies about 0.4 eV below a gap of about 0.4 eV, with 1 hole between them for every 14 atoms."]}, "run_times": {"this_property": ["r²SCAN relaxation in a fixed cell, 5 runs (14 atoms, 7×7×7 k-mesh, spin-polarised): from 16 s (2 steps) to 26 s (3 steps) on 16 vCPUs (AMD EPYC), summing to 1.7 min."]}}